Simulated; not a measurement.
{"series": "Al on Sn's site in SnO2, at each charge, as a scatterer of heat", "what_changes": "the charge", "about": "These values are gathered from the members' own records, and the series may have further members that aren't given here. A pair of members is compared in the methods that have both. The methods disagree on it if two put it in opposite orders, each by more than any stated margin, and it's otherwise too close to tell if one is within that margin. Signs are counted likewise. A percentage is null where the mean size is within the margin. Agreement between methods doesn't show that they're right.", "quantities": [{"quantity": "the thermal resistivity that 1e20 defects per cm³ add at 300 K, in m K/kW", "methods_and_checks": ["Each value is from VASP's force constants in that method, our T-matrix for one defect, and phono3py's Boltzmann equation, with our own sum over the three lowest branches. HSE06 and PBEsol take part of their force constants from r²SCAN, so the three aren't independent. Scattering by free carriers is left out, and for dopants that give them the measured added resistivity is typically four times r²SCAN's. For other impurities r²SCAN's is typically off by a factor of 1.6, either way. Both missed our pass mark of 1.5. Defects nearly always lower the conductivity, so the tally of signs says little here."], "members": [{"member": "a charge of 0", "r²SCAN": 9.79, "HSE06": 9.23, "PBEsol": 10.8}, {"member": "a charge of −1", "r²SCAN": 4.62, "HSE06": 4.4, "PBEsol": 5.42}], "agreement": {"all methods": {"on_each_member's_sign": {"agree": 2, "disagree": 0}, "on_each_pair's_order": {"agree": 1, "disagree": 0}}, "HSE06 against r²SCAN": {"on_each_member's_sign": {"agree": 2, "disagree": 0}, "on_each_pair's_order": {"agree": 1, "disagree": 0}, "mean_difference": -0.39, "mean_absolute_difference_as_percent_of_the_mean_size": 5.4, "mean_absolute_difference_in_changes_between_members_as_percent_of_their_mean_size": 6.6}, "PBEsol against r²SCAN": {"on_each_member's_sign": {"agree": 2, "disagree": 0}, "on_each_pair's_order": {"agree": 1, "disagree": 0}, "mean_difference": 0.905, "mean_absolute_difference_as_percent_of_the_mean_size": 12.6, "mean_absolute_difference_in_changes_between_members_as_percent_of_their_mean_size": 4.1}}}, {"quantity": "the fall in the conductivity, as a mean over directions, at 300 K with 1e20 defects per cm³, in per cent", "methods_and_checks": ["Each value is from VASP's force constants in that method, our T-matrix for one defect, and phono3py's Boltzmann equation, with our own sum over the three lowest branches. HSE06 and PBEsol take part of their force constants from r²SCAN, so the three aren't independent. Scattering by free carriers is left out, and for dopants that give them the measured added resistivity is typically four times r²SCAN's. For other impurities r²SCAN's is typically off by a factor of 1.6, either way. Both missed our pass mark of 1.5. Defects nearly always lower the conductivity, so the tally of signs says little here."], "members": [{"member": "a charge of 0", "r²SCAN": 31.7, "HSE06": 30.7, "PBEsol": 29.3}, {"member": "a charge of −1", "r²SCAN": 18.0, "HSE06": 17.4, "PBEsol": 17.3}], "agreement": {"margin": 1.0, "all methods": {"on_each_member's_sign": {"agree": 2, "disagree": 0}, "on_each_pair's_order": {"agree": 1, "disagree": 0}}, "HSE06 against r²SCAN": {"on_each_member's_sign": {"agree": 2, "disagree": 0}, "on_each_pair's_order": {"agree": 1, "disagree": 0}, "mean_difference": -0.8, "mean_absolute_difference_as_percent_of_the_mean_size": 3.2, "mean_absolute_difference_in_changes_between_members_as_percent_of_their_mean_size": 2.9}, "PBEsol against r²SCAN": {"on_each_member's_sign": {"agree": 2, "disagree": 0}, "on_each_pair's_order": {"agree": 1, "disagree": 0}, "mean_difference": -1.55, "mean_absolute_difference_as_percent_of_the_mean_size": 6.2, "mean_absolute_difference_in_changes_between_members_as_percent_of_their_mean_size": 12.4}}}, {"quantity": "the guest's mean stiffness against being moved alone, as a change in per cent from that of the atom that it replaces", "methods_and_checks": ["Each value is from VASP's force constants in that method, our T-matrix for one defect, and phono3py's Boltzmann equation, with our own sum over the three lowest branches. HSE06 and PBEsol take part of their force constants from r²SCAN, so the three aren't independent. Scattering by free carriers is left out, and for dopants that give them the measured added resistivity is typically four times r²SCAN's. For other impurities r²SCAN's is typically off by a factor of 1.6, either way. Both missed our pass mark of 1.5."], "members": [{"member": "a charge of 0", "r²SCAN": -59.0, "HSE06": -44.0, "PBEsol": -53.0}, {"member": "a charge of −1", "r²SCAN": -48.0, "HSE06": -48.0, "PBEsol": -46.0}], "agreement": {"margin": 2.0, "all methods": {"on_each_member's_sign": {"agree": 2, "disagree": 0}, "on_each_pair's_order": {"agree": 0, "disagree": 1}}, "HSE06 against r²SCAN": {"on_each_member's_sign": {"agree": 2, "disagree": 0}, "on_each_pair's_order": {"agree": 0, "disagree": 1}, "mean_difference": 7.5, "mean_absolute_difference_as_percent_of_the_mean_size": 14.0, "mean_absolute_difference_in_changes_between_members_as_percent_of_their_mean_size": 136.4}, "PBEsol against r²SCAN": {"on_each_member's_sign": {"agree": 2, "disagree": 0}, "on_each_pair's_order": {"agree": 1, "disagree": 0}, "mean_difference": 4.0, "mean_absolute_difference_as_percent_of_the_mean_size": 7.5, "mean_absolute_difference_in_changes_between_members_as_percent_of_their_mean_size": 36.4}}}]}